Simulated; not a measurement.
{"formula": "SrAg2MgF6", "space_group": "P2_1/c", "property": "Seebeck coefficient against doping and temperature", "of": {"carriers": "holes"}, "method": {"name": "Boltzmann equation at a constant relaxation time, on HSE06's bands with spin–orbit coupling, as our own script fitted them to its levels and r²SCAN's", "program": "The DFT code and BoltzTraP2 26.3.1", "known_error": "In our only tests with gaps over 1 eV in r²SCAN, on three oxides and TiCoSb, whose gaps reach 2.2 eV, it fell short of all 14 measured coefficients, typically by a third. Our checks add no k-points between the lines that a note describes, so a value can occasionally be off by several times what they show, above all where many bands cross near an edge, as in a supercell."}, "notes": ["Each mass is that of one parabolic band with as many holes and the same conductivity or Seebeck coefficient.", "While one sign of carrier conducts, the coefficient depends on how the relaxation time changes with energy, and not on its length. The second set of values has scattering in proportion to the density of states, which in doped crystals missed measurements by more, nearly always falling short, and sometimes had the wrong sign.", "Doping only moves the Fermi level in the static crystal's bands, which is crude at 10²¹ per cm³. Phonon drag and polarons are left out, and whether the crystal can be so doped or so heated isn't calculated.", "The remaining notes are on the crystal's structure and ground state.", "r²SCAN puts Cu's and Ag's filled d levels too high, so such a compound's gap is typically 1 to 2 eV too narrow, and can close."], "caution": "Some of these results are doubtful; see the notes after them.", "structure": {"cell": {"a": 5.778, "b": 5.971, "c": 10.028, "beta": 124.09}, "sites": [["Ag", "4e", 0.2703, 0.0556, 0.7509], ["Sr", "2a", 0, 0, 0], ["Mg", "2d", 0.5, 0, 0.5], ["F", "4e", 0.1578, 0.0559, 0.2779], ["F", "4e", 0.2839, 0.6774, 0.0599], ["F", "4e", 0.4027, 0.2238, 0.0712]], "relaxed_in": "r²SCAN", "starting_structure": "a calculated one from the Alexandria database"}, "values": {"net_doping_per_cm3": [1e+18, 1e+19, 1e+20, 1e+21], "seebeck_coefficient_microvolt_per_K": {"300 K": [784, 585, 387, 192], "600 K": [831, 632, 434, 234], "900 K": [856, 658, 459, 259]}, "seebeck_coefficient_with_scattering_by_density_of_states_microvolt_per_K": {"300 K": [736, 538, 340, 152], "600 K": [807, 609, 410, 213], "900 K": [840, 642, 443, 244]}, "seebeck_coefficient_by_axis_microvolt_per_K": {"best conducting": {"300 K": [797, 598, 400, 206], "600 K": [834, 636, 437, 236], "900 K": [851, 653, 454, 253]}, "second": {"300 K": [756, 558, 360, 161], "600 K": [817, 619, 420, 222], "900 K": [860, 662, 464, 266]}, "third": {"300 K": [791, 593, 397, 219], "600 K": [876, 678, 480, 283], "900 K": [918, 720, 522, 324]}}, "conductivity_over_relaxation_time_1e18_per_ohm_m_s": {"300 K": [0.0022, 0.022, 0.22, 2.0], "600 K": [0.0013, 0.013, 0.13, 1.2], "900 K": [0.00088, 0.0088, 0.088, 0.83]}, "conductivity_over_relaxation_time_by_axis_1e18_per_ohm_m_s": {"best conducting": {"300 K": [0.0044, 0.044, 0.44, 4.1], "600 K": [0.0028, 0.028, 0.28, 2.6], "900 K": [0.0019, 0.019, 0.19, 1.8]}, "second": {"300 K": [0.0022, 0.022, 0.21, 1.8], "600 K": [0.0011, 0.011, 0.11, 0.96], "900 K": [0.00069, 0.0069, 0.069, 0.65]}, "third": {"300 K": [0.00015, 0.0015, 0.015, 0.13], "600 K": [0.00012, 0.0011, 0.011, 0.11], "900 K": [9.9e-05, 0.00099, 0.0098, 0.097]}}, "fermi_level_below_the_valence_band_top_eV": {"300 K": [-0.18, -0.12, -0.06, 0.01], "600 K": [-0.42, -0.3, -0.18, -0.05], "900 K": [-0.67, -0.49, -0.31, -0.13]}, "conductivity_mass_in_electron_masses": {"300 K": [13, 13, 13, 14], "600 K": [21, 21, 21, 23], "900 K": [32, 32, 32, 34]}, "seebeck_mass_in_electron_masses": {"300 K": [9.5, 9.5, 9.4, 9.0], "600 K": [6.8, 6.8, 6.8, 6.4], "900 K": [5.5, 5.5, 5.5, 5.3]}, "highest_power_factor_over_relaxation_time_1e10_W_per_m_K2_s": {"300 K": 7.5, "600 K": 6.8, "900 K": 5.6}, "doping_at_that_power_factor_per_cm3": {"300 K": 1e+21, "600 K": 1e+21, "900 K": 1e+21}, "seebeck_coefficient_at_that_power_factor_microvolt_per_K": {"300 K": 192, "600 K": 234, "900 K": 259}, "gap_of_these_bands_eV": 4.09}, "ground_state": {"method": "r²SCAN", "program": "dft", "energy_above_hull_meV_per_atom": 65, "magnetic_order": "none"}, "notes_on_the_results": {"notes": ["The holes are so heavy that they may hop rather than move in bands, which the calculation assumes.", "The bands are r²SCAN's, corrected by a fit to HSE06's own levels at 38 k-points. Near the edges the fit misses a point that is left out of it by about 2 meV, on average.", "The bands have a gap of 4.09 eV, against a gap of 2.61 eV in r²SCAN with spin–orbit coupling.", "Within 0.3 eV of their top, the valence bands have maxima at the zone-boundary point k = (0.5, 0, 0) (one valley), at the zone-boundary point k = (0.5, 0, −0.5) (one valley, 0.02 eV lower), at the zone-boundary point k = (0, 0.5, 0) (one valley, 0.12 eV lower), at the zone-boundary point k = (0, 0.5, 0.5) (one valley, shared by 2 bands, 0.17 eV lower) and further off at other points. Here k is in the reciprocal axes of the conventional cell. Valleys with a barrier of under 15 meV between them count as one. Where two bands cross, the interpolation can make the crossing look like a valley.", "The sums count the calculated bands' states within 1.2 eV of the band edges, with BoltzTraP2's limit on the Fermi function's argument (fd._FD_XMAX) set to 60. For the second set, our script finds the mean squared velocity at each energy in bins of 0.005 meV, on up to eight randomly shifted k-meshes.", "BoltzTraP2 interpolated the bands from 844 k-points that symmetry leaves distinct, and misses further points near the edges by about 1 meV. The crystal's lattice planes lie up to 8.3 Å apart, so each k-point near a band edge was put on a line of 16 across the zone, at right angles to those planes. As a check, the sums were repeated with lines of half as many, and with a Fourier series that is smoother from one line to the next, each time with other random shifts. That changes the given tables of Seebeck coefficients and conductivities by 3% or less, with a coefficient's size taken as at least 86 μV/K and at most 500.", "The values without an axis are for grains of all orientations side by side. In so low a symmetry the axes are the conductivity's principal ones, which are found anew at each doping and temperature. It can conduct under 5% as well along the third as it does at best, so the coefficient there is of little use.", "The highest power factor is sought among the dopings of 10¹⁷ to 10²¹ per cm³ that give the coefficient the carriers' own sign, and leave the Fermi level within 0.5 eV of the gap. At 300, 600 and 900 K it is still rising at one of those limits."]}, "run_times": {"this_property": ["r²SCAN+SOC single point with band energies, 5 runs (20 atoms, 36 k-points): from 27 s (bands at 8 k-points) to 53 s (bands at 41 k-points) on 16 vCPUs (Intel Xeon), summing to 3.4 min.", "Gaussian-process model of a hybrid's correction to the bands, 3 runs: 2 to 3 s each on 4 vCPUs (Intel Xeon), summing to 8 s.", "HSE06+SOC single point with band energies, 4 runs (20 atoms, 18 k-points, light settings): from 1.8 min (bands at 6 k-points) to 2.8 min (bands at 9 k-points) on 32 vCPUs (Intel Xeon), summing to 8.7 min.", "r²SCAN+SOC single point with band energies, 9 runs (20 atoms, 36 k-points): from 64 s to 3.1 min (both of those: bands at 80 k-points) on 16 vCPUs (Intel Xeon), summing to 18 min.", "BoltzTraP2, band interpolation and Boltzmann transport, 3 runs (20 atoms, 21 bands): from 22 s (425 irreducible k-points) to 25 s (844 irreducible k-points) on 4 vCPUs (Intel Xeon), summing to 72 s.", "BoltzTraP2, band interpolation and search for valleys (20 atoms, 21 bands, 129 irreducible k-points): 3 s on 4 vCPUs (Intel Xeon).", "Together these used 10 vCPU-hours."]}}